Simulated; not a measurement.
{"formula": "CoNi2", "space_group": "C2/c", "property": "Bader charges", "method": {"name": "r²SCAN, with Bader's analysis of the density", "program": "our DFT code", "known_error": "In our tests on over 100 crystals, our DFT code's and VASP's mean charges of an element differed by 0.01 e in the median, and by about 0.3 e at most, in perchlorates, where our DFT code's match a calculation with all the electrons."}, "notes": ["A Bader charge is not an oxidation state: in a salt it's usually smaller, and in an alloy it also counts how the atoms share the space.", "Our own script averages the atoms' charges, and gives any maximum of the density on a bond between two like atoms of a non-metal or metalloid to those atoms.", "Electrons between the atoms, as in an electride, count as an atom's unless the density has a maximum there.", "The remaining notes are on the crystal's structure and ground state.", "r²SCAN puts the magnetic metals Cr, Fe and Co too low in energy beside many of their compounds, so one that has been made can seem unstable, most of all where that element is among its competing phases.", "r²SCAN can give a metal moments that are too large, or that the real one lacks, and can choose the wrong order."], "structure": {"cell": {"a": 4.229, "b": 7.467, "c": 4.22, "beta": 107.75}, "sites": [["Co", "4e", 0, 0.0822, 0.25], ["Ni", "4e", 0, 0.417, 0.25], ["Ni", "4e", 0, 0.7492, 0.25]], "relaxed_in": "r²SCAN", "starting_structure": "a calculated one from the Alexandria database"}, "values": {"mean_charges_e": {"Co": 0.17, "Ni": -0.09}, "mean_basin_volumes_Å3": {"Co": 10.4, "Ni": 10.7}}, "ground_state": {"method": "r²SCAN", "program": "our DFT code", "energy_above_hull_meV_per_atom": 17, "magnetic_order": "ferromagnetic"}, "notes_on_the_results": {"notes": ["The remaining notes are on the crystal's structure and ground state.", "Another structure of this formula, one from Alexandria in space group Immm, lies 11 meV per atom below the crystal."]}, "run_times": {"this_property": ["Our DFT code, r²SCAN single point with Bader charges (6 atoms, 1,470 k-points, spin-polarised): 75 s on 16 vCPUs (AMD EPYC)."]}}